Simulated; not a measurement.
{"material": "amorphous SiO₂/largely crystalline HfO₂ with an oxide layer of 50% Po and 50% Ti", "family": "dipole layers between amorphous silica and largely crystalline hafnia", "design": {"dopant": "Po", "codopant": "Ti", "share": 50}, "added_cations_1e14_per_cm2": {"Po": 3.63, "Ti": 3.63}, "method": "Learned potentials made this structure. NEP89 quenched the two films, and PET-MAD relaxed them, and then, with every mass set to 25 u, melted the middle of the stack at 5000 K, held it at 3200 K for 4.5 ps, cooled it to 1400 K in 9 ps and then to 100 K, and relaxed it. r²SCAN at 500 eV (PAW, Γ point, dipole correction) then relaxed it for up to 12 steps, towards 0.12 eV/Å. Atoms tagged 0 stayed where the potentials put them, and those tagged 2 moved as one body. The undoped stacks' and crystalline oxides' values were calculated beforehand in the DFT code, with the same PAW files. A threshold shift is the vacuum step of a blank, which is the same stack with a layer of HfO₂, less this stack's.", "check_against_measurements": "This method missed its check: for six elements, differences between mean shifts were 0.32 V off, where 0.25 was allowed and predicting no change gives 0.44. That supports a large change's direction, and not its size. The other quantities are unchecked. No measured shift was compared for Po. Measured with Ti alone, in other stacks: about +0.25 V for 1 nm of its oxide (Maeng et al., Applied Physics Letters 96, 082905, 2010).", "limits": "There is no silicon channel, gate metal or fixed charge, and the layer was put at the interface by hand. The potentials have no explicit long-range electrostatics. PET-MAD's energies favour large dipoles more than r²SCAN's do, so it probably exaggerates differences between layers. The slab's free faces can set its gap. The melt's height is fixed by an assumed volume for each oxide, which the added thickness mostly repeats.", "note": "This is one small glass. Its step scatters from glass to glass by 0.6 to 1.2 V, depending on the layer, so only the mean of many is a prediction. A state's shares are as the DFT code divides it among the atoms, and another division would give other shares.", "zero_of_the_shifts": "The blank only adds HfO₂ to HfO₂, which should shift nothing, yet its vacuum step lies 0.26 ± 0.05 V from that of the stack with no layer, for an unknown cause. So the zero of these shifts is unsure by about that much, and those from the blank were mostly more negative than the measured ones.", "threshold_shift_of_all_cells_V": {"mean": -0.823, "standard_error": 0.069, "cells": 125, "mean_from_the_stack_with_no_layer": -0.55}, "r2SCAN": {"vacuum_step_hafnia_less_silica_eV": -0.029, "slab_gap_eV": 2.738, "highest_filled_state_shares": {"O": 0.95, "Si": 0.0, "Hf": 0.05, "Po": 0.0, "Ti": 0.0}, "lowest_empty_state_shares": {"O": 0.21, "Si": 0.0, "Hf": 0.01, "Po": 0.09, "Ti": 0.69}, "threshold_shift_V": -1.359, "largest_force_left_eV_per_angstrom": 0.444, "dopants": {"Po": {"effective_coordination_number": 4.09, "oxygen_bond_angstrom": 2.105, "share_of_its_oxygens_on_Si": 0.24, "share_of_its_oxygens_on_Hf": 0.65}, "Ti": {"effective_coordination_number": 4.34, "oxygen_bond_angstrom": 1.892, "share_of_its_oxygens_on_Si": 0.06, "share_of_its_oxygens_on_Hf": 0.76}}, "Si_O_Si_bridges": 45, "oxygens_on_one_Si": 6, "O_O_bonds": 0}, "structure_from_the_learned_potentials": {"cell_angstrom": [10.5, 10.5, 29.0], "elements": "O O O Si O O Si Si O O O O O O Si O O Si Si O O O Si O O Si Si Si Si O O O Si Si O O O O O O O O O Si O Si O O O O O O Si Si Si O Si O Si O Si O O Si O Si Si O O O O O O O Hf O O O Hf O O O Hf O O O O Hf Hf Hf O Hf Hf Hf O Hf Hf O Hf O Hf Hf O O O Hf Hf O O O O O Hf O O O Hf O O O Hf Hf O Hf O Hf Hf O O O O O O O O O Hf O O O O O O O O Po Ti O Po O O O O Ti O O Ti O Po O O Ti Po O O O O O", "tags": "001010111011001110000110000011110101011110001100110011000111111100001100212122211211121222112121112111212212211112122212222121111112221122221212111111111111111111111111", "positions_angstrom": [[1.993, 1.491, 8.78], [4.124, 2.274, 7.383], [2.588, 9.03, 12.237], [9.264, 4.665, 5.859], [8.704, 9.644, 10.418], [5.684, 2.677, 5.352], [4.423, 9.617, 9.432], [3.958, 4.055, 10.929], [7.868, 1.469, 9.799], [8.797, 4.752, 7.414], [6.585, 6.274, 11.357], [0.687, 5.621, 9.359], [2.145, 7.383, 7.843], [10.11, 0.345, 8.536], [7.5, 5.01, 10.888], [0.577, 10.278, 11.303], [3.198, 3.596, 9.63], [0.971, 0.713, 7.773], [4.201, 2.12, 5.777], [4.209, 0.537, 5.415], [8.827, 8.846, 5.869], [5.074, 2.906, 11.139], [8.59, 0.142, 9.126], [0.707, 1.694, 6.49], [6.186, 9.282, 5.848], [2.077, 8.446, 6.611], [9.853, 7.606, 6.178], [4.667, 9.713, 6.236], [5.1, 1.315, 11.505], [4.639, 7.066, 12.779], [8.968, 5.693, 10.845], [6.878, 4.613, 9.385], [0.854, 7.152, 8.808], [10.174, 4.743, 10.271], [7.365, 2.613, 7.482], [3.062, 3.939, 12.237], [4.688, 10.034, 7.825], [2.831, 9.651, 9.74], [1.9, 5.946, 13.364], [0.948, 8.002, 10.179], [3.884, 0.867, 12.467], [10.065, 7.369, 7.805], [2.804, 2.816, 5.204], [7.881, 3.848, 8.4], [5.078, 0.387, 10.181], [7.82, 1.929, 11.388], [1.689, 9.894, 7.215], [1.978, 3.761, 7.481], [0.508, 4.239, 11.62], [4.276, 5.602, 10.596], [3.549, 8.567, 5.935], [7.71, 10.076, 7.872], [3.058, 10.215, 13.265], [1.648, 4.45, 12.795], [2.926, 2.761, 8.35], [8.186, 3.61, 5.186], [1.425, 3.113, 6.096], [4.956, 8.191, 10.177], [9.51, 10.068, 11.804], [9.125, 1.208, 12.046], [5.052, 6.88, 11.202], [7.675, 3.543, 11.632], [5.383, 7.136, 15.38], [1.735, 9.243, 10.859], [9.304, 6.249, 5.442], [7.235, 2.443, 5.86], [7.643, 9.903, 6.261], [7.726, 0.898, 5.57], [9.3, 3.603, 9.449], [1.407, 3.474, 14.104], [0.268, 4.088, 5.525], [0.856, 7.983, 5.627], [8.238, 4.969, 23.762], [9.033, 8.386, 20.059], [1.694, 3.216, 23.386], [8.203, 1.384, 17.931], [8.236, 1.47, 23.757], [0.222, 10.218, 22.0], [9.609, 8.467, 22.287], [4.189, 1.594, 20.156], [3.521, 1.508, 16.061], [0.22, 3.219, 21.998], [4.443, 10.268, 19.396], [2.454, 7.419, 15.44], [9.452, 4.908, 20.17], [2.945, 10.224, 21.802], [4.069, 8.473, 20.203], [1.695, 10.218, 23.388], [1.695, 6.716, 23.381], [6.945, 6.717, 23.389], [2.59, 10.412, 18.552], [2.926, 3.345, 19.6], [4.361, 8.469, 22.284], [1.065, 0.154, 19.904], [2.989, 8.469, 23.754], [8.163, 10.387, 19.434], [8.043, 6.434, 19.73], [6.302, 9.609, 18.987], [6.942, 3.217, 23.386], [7.356, 5.418, 14.0], [8.127, 2.955, 19.669], [8.282, 4.983, 15.704], [0.546, 1.468, 23.814], [6.979, 1.456, 20.065], [2.989, 4.967, 23.752], [9.608, 1.468, 22.286], [6.182, 8.468, 17.211], [5.798, 8.471, 23.814], [5.471, 3.216, 21.996], [1.662, 3.762, 17.788], [9.574, 1.342, 20.231], [9.353, 3.634, 17.924], [5.361, 5.153, 18.27], [2.947, 6.719, 21.798], [1.514, 2.015, 19.835], [5.473, 6.719, 22.0], [4.356, 1.467, 22.286], [0.548, 4.97, 23.812], [1.705, 5.062, 19.944], [8.196, 10.218, 21.803], [6.944, 10.218, 23.386], [9.607, 4.968, 22.287], [8.239, 8.468, 23.76], [2.746, 3.313, 16.228], [0.548, 8.465, 23.813], [2.796, 6.854, 19.606], [0.296, 5.076, 18.485], [9.34, 6.592, 18.234], [6.96, 9.188, 15.381], [4.563, 9.679, 17.273], [6.587, 6.954, 18.464], [8.195, 6.718, 21.804], [0.223, 6.717, 21.992], [5.797, 4.967, 23.811], [4.05, 6.65, 18.055], [8.176, 9.11, 17.543], [4.36, 4.967, 22.282], [5.795, 1.467, 23.813], [2.942, 3.213, 21.799], [2.988, 1.469, 23.762], [4.242, 5.015, 20.126], [8.193, 3.221, 21.802], [1.232, 8.468, 19.904], [5.475, 10.219, 21.993], [3.889, 9.627, 14.509], [0.464, 7.065, 14.908], [3.713, 6.471, 14.523], [1.73, 0.34, 14.015], [6.885, 7.444, 13.932], [6.75, 4.799, 16.81], [0.038, 8.5, 16.403], [8.508, 7.238, 15.312], [10.436, 5.429, 15.988], [9.409, 2.124, 16.844], [6.938, 4.624, 19.568], [1.298, 6.842, 18.134], [10.452, 8.189, 18.531], [4.124, 3.567, 17.822], [2.802, 10.148, 16.306], [9.368, 0.48, 15.563], [8.853, 3.051, 15.33], [8.79, 9.276, 15.858], [0.137, 1.719, 14.191], [10.267, 10.108, 18.514], [6.579, 1.174, 12.133], [9.287, 9.224, 13.126], [0.793, 2.01, 16.133], [3.636, 4.847, 15.22]]}, "structure_after_r2SCAN": {"cell_angstrom": [10.5, 10.5, 29.0], "elements": "O O O Si O O Si Si O O O O O O Si O O Si Si O O O Si O O Si Si Si Si O O O Si Si O O O O O O O O O Si O Si O O O O O O Si Si Si O Si O Si O Si O O Si O Si Si O O O O O O O Hf O O O Hf O O O Hf O O O O Hf Hf Hf O Hf Hf Hf O Hf Hf O Hf O Hf Hf O O O Hf Hf O O O O O Hf O O O Hf O O O Hf Hf O Hf O Hf Hf O O O O O O O O O Hf O O O O O O O O Po Ti O Po O O O O Ti O O Ti O Po O O Ti Po O O O O O", "tags": "001010111011001110000110000011110101011110001100110011000111111100001100212122211211121222112121112111212212211112122212222121111112221122221212111111111111111111111111", "positions_angstrom": [[1.993, 1.491, 8.78], [4.124, 2.274, 7.383], [2.555, 9.222, 12.213], [9.264, 4.665, 5.859], [8.663, 9.702, 10.433], [5.684, 2.677, 5.352], [4.437, 9.71, 9.404], [3.979, 4.226, 10.815], [7.876, 1.519, 9.773], [8.797, 4.752, 7.414], [6.601, 6.361, 11.215], [0.715, 5.618, 9.314], [2.145, 7.383, 7.843], [10.11, 0.345, 8.536], [7.523, 5.075, 10.859], [0.544, 10.331, 11.196], [3.127, 3.585, 9.654], [0.971, 0.713, 7.773], [4.201, 2.12, 5.777], [4.209, 0.537, 5.415], [8.827, 8.846, 5.869], [5.128, 3.107, 11.034], [8.582, 0.171, 9.112], [0.707, 1.694, 6.49], [6.186, 9.282, 5.848], [2.077, 8.446, 6.611], [9.853, 7.606, 6.178], [4.667, 9.713, 6.236], [5.065, 1.51, 11.375], [4.613, 7.274, 12.494], [8.994, 5.749, 10.78], [6.893, 4.627, 9.372], [0.854, 7.152, 8.808], [10.189, 4.769, 10.232], [7.365, 2.613, 7.482], [3.143, 4.319, 12.162], [4.688, 10.034, 7.825], [2.849, 9.672, 9.715], [1.821, 6.425, 13.003], [0.968, 8.016, 10.172], [3.73, 1.167, 12.187], [10.065, 7.369, 7.805], [2.804, 2.816, 5.204], [7.881, 3.848, 8.4], [5.075, 0.523, 10.093], [7.799, 2.008, 11.354], [1.689, 9.894, 7.215], [1.978, 3.761, 7.481], [0.553, 4.337, 11.574], [4.327, 5.722, 10.304], [3.549, 8.567, 5.935], [7.71, 10.076, 7.872], [2.963, 10.555, 13.094], [1.706, 4.86, 12.66], [2.926, 2.761, 8.35], [8.186, 3.61, 5.186], [1.425, 3.113, 6.096], [5.067, 8.302, 10.01], [9.516, 10.183, 11.761], [9.103, 1.288, 12.024], [5.092, 6.976, 10.984], [7.72, 3.619, 11.622], [5.341, 7.648, 15.048], [1.731, 9.298, 10.813], [9.304, 6.249, 5.442], [7.235, 2.443, 5.86], [7.643, 9.903, 6.261], [7.726, 0.898, 5.57], [9.32, 3.613, 9.438], [1.453, 4.023, 14.04], [0.268, 4.088, 5.525], [0.856, 7.983, 5.627], [7.949, 5.857, 23.274], [8.944, 9.221, 19.589], [1.405, 4.104, 22.898], [8.123, 2.018, 17.334], [7.947, 2.358, 23.27], [-0.066, 11.105, 21.513], [9.32, 9.354, 21.8], [3.923, 2.457, 19.739], [3.503, 2.18, 15.58], [-0.068, 4.106, 21.511], [4.727, 11.208, 19.005], [2.338, 7.974, 15.091], [9.204, 5.801, 19.684], [2.657, 11.112, 21.315], [3.931, 9.427, 19.712], [1.406, 11.105, 22.9], [1.406, 7.604, 22.894], [6.657, 7.605, 22.902], [2.745, 11.33, 18.149], [2.624, 4.102, 19.203], [4.072, 9.357, 21.797], [1.321, 0.835, 19.524], [2.7, 9.357, 23.266], [8.122, 11.131, 18.93], [7.868, 7.292, 19.253], [6.397, 10.045, 18.711], [6.653, 4.104, 22.899], [7.318, 5.726, 13.78], [7.658, 3.722, 19.185], [8.198, 5.433, 15.565], [0.257, 2.356, 23.326], [6.462, 2.099, 19.206], [2.7, 5.854, 23.265], [9.32, 2.355, 21.799], [6.173, 9.184, 16.745], [5.509, 9.359, 23.327], [5.182, 4.104, 21.509], [1.349, 4.334, 17.394], [9.035, 2.368, 19.745], [9.046, 4.397, 17.548], [5.173, 5.908, 17.853], [2.658, 7.607, 21.311], [1.18, 2.756, 19.516], [5.184, 7.607, 21.512], [4.067, 2.354, 21.799], [0.259, 5.858, 23.324], [1.505, 5.879, 19.461], [7.908, 11.105, 21.316], [6.655, 11.105, 22.899], [9.318, 5.856, 21.799], [7.95, 9.355, 23.272], [2.606, 3.907, 15.908], [0.259, 9.352, 23.325], [2.687, 7.674, 19.124], [0.106, 5.862, 18.049], [9.235, 7.444, 17.796], [6.922, 9.69, 14.833], [4.733, 10.59, 16.918], [6.56, 7.544, 17.749], [7.906, 7.605, 21.316], [-0.066, 7.604, 21.505], [5.508, 5.855, 23.324], [3.982, 7.516, 17.594], [8.148, 9.874, 17.014], [4.071, 5.855, 21.795], [5.506, 2.354, 23.325], [2.653, 4.101, 21.312], [2.699, 2.357, 23.275], [3.983, 5.872, 19.642], [7.904, 4.109, 21.315], [1.162, 9.209, 19.425], [5.186, 11.106, 21.506], [3.909, 10.111, 14.303], [0.386, 7.604, 14.636], [3.635, 7.022, 14.234], [1.618, 0.707, 13.746], [6.865, 7.738, 13.682], [6.585, 5.118, 16.549], [-0.04, 9.181, 15.935], [8.361, 7.625, 15.104], [10.385, 6.022, 15.776], [9.55, 2.777, 16.695], [6.65, 5.525, 19.269], [1.187, 7.614, 17.644], [10.364, 8.988, 18.05], [3.881, 4.308, 17.488], [2.878, 10.856, 16.039], [9.253, 1.093, 15.06], [9.097, 3.635, 15.072], [8.73, 9.896, 15.28], [0.122, 2.26, 13.955], [10.267, 10.972, 18.213], [6.516, 1.3, 12.065], [9.283, 9.374, 13.118], [0.841, 2.318, 15.876], [3.563, 5.441, 14.959]]}, "run_times": ["melt and quench of 2 cells with the learned potential PET-MAD, 64 runs (168 atoms): 2,137 to 4,847 s each on 4 vCPUs (AMD EPYC, Intel Xeon).", "r²SCAN relaxation, 127 runs (168 atoms): 443 to 2,405 s each on 16 vCPUs (AMD EPYC, Intel Xeon).", "HSE06 single point, 4 runs (168 atoms): 873 to 1,854 s each on 16 vCPUs (AMD EPYC, Intel Xeon)."]}